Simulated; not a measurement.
{"formula": "Cu2TeI4", "space_group": "I4/m", "property": "refractive index and optical absorption", "method": {"name": "r²SCAN+rVV10 by independent particles, moved to HSE06's gap, without excitons, local fields, phonons or spin–orbit coupling", "program": "dft", "known_error": "In our tests on 54 crystals with direct gaps over 1.2 eV, it missed the refractive index measured below the gap by 3% on average, while Abbe numbers were about a quarter too high, and absorption near the edge was often only half the measured."}, "notes": ["Local fields, which are strong in a molecule or a molecular ion, would lower the index most along its bonds, and can halve the birefringence. If p, d or f levels of Te and I form a band edge, spin–orbit coupling mixes them, which can brighten a weak or forbidden transition, though not one that parity forbids.", "The onsets share the error of HSE06's gap. In our tests on 80 compounds of Cu or Ag, HSE06 missed the measured gap by 0.35 eV on average, and was usually too narrow.", "Coordinates of k are in the reciprocal axes of the conventional cell.", "The remaining notes are on the crystal's structure and ground state.", "r²SCAN binds monovalent Cu in halides too weakly against divalent Cu and the metal, by 0.3 to 0.5 eV for each Cu atom in our tests against measurement. So it makes the real CuCl, CuBr and CuI unstable, and halides with less Cu too stable.", "r²SCAN+rVV10 puts Cu's and Ag's filled d levels too high, so such a compound's gap is typically 1 to 2 eV too narrow, and can close."], "caution": "Some of these results are doubtful; see the notes after them.", "values": {"refractive_index_at_long_wavelengths": 2.79, "electronic_permittivity": 7.8, "refractive_index_at_589_nm": 3.54, "refractive_index_at_589_nm_by_polarisation": {"across c": 3.92, "along c": 2.62}, "birefringence_at_long_wavelengths": 0.701, "birefringence_at_589_nm": 1.296, "abbe_number": null, "onset_of_direct_absorption_at_1_per_μm_eV": 2.17, "onset_above_band_gap_eV": 0.18, "onset_of_direct_absorption_at_10_per_μm_eV": 2.36, "direct_absorption_at_589_nm_per_μm": 0.14, "efficiency_of_an_ideal_solar_cell_0.5_μm_thick_by_direct_absorption_percent": 17.7}, "structure": {"cell": {"a": 8.025, "c": 6.927}, "sites": [["Cu", "4d", 0, 0.5, 0.25], ["Te", "2a", 0, 0, 0], ["I", "8h", 0.1746, 0.3323, 0]], "relaxed_in": "r²SCAN+rVV10", "starting_structure": "a calculated one from the Alexandria database"}, "ground_state": {"method": "r²SCAN+rVV10", "program": "dft", "energy_above_hull_meV_per_atom": 57, "magnetic_order": "none"}, "notes_on_the_results": {"notes": ["Every transition is moved up by 0.79 eV, which makes the least direct gap 2.10 eV, as in HSE06. The band gap in HSE06 is 1.99 eV, and without phonons nothing is absorbed between the two.", "The transition across r²SCAN+rVV10's least direct gap, at a point near k = (0.36, 0.16, 0.01), is weak: its Kane energy 2|p|²/m is 0.05 eV, as a mean over polarisations (0.00 across c and 0.15 along c). The first transition at that point whose mean Kane energy is 1 eV or more lies 0.26 eV higher.", "The polarisations' onsets lie close together: their spread, from where one reaches 1 per μm to where all do, is 0.02 eV.", "Up to 9 eV, the mean ε₂, smoothed by 0.1 eV, has peaks of 14 at 2.7 eV, 8.6 at 4.6 eV and 7.3 at 7.5 eV.", "Light of 589 nm lies above the direct gap, so the index there is the real part of a complex one, which we haven't tested and which can change fast with the wavelength. The mean index rises by 1.0986 from 656 to 486 nm, for an Abbe number of 2.3, which doesn't count, since the crystal absorbs at or near those wavelengths.", "Sunlight (AM1.5G) offers 14.8 mA/cm² above the band gap of 1.99 eV, of which a film 500 nm thick on a mirror, with no reflection at its front, absorbs 11.4 by direct transitions. With only the radiative loss of a perfect absorber with that gap, a film's efficiency would be 17.7%.", "Spin–orbit coupling, which is left out, narrows the least direct gap by 0.21 eV, and may move the onsets by as much. The absorption at 589 nm could then be much stronger."]}, "run_times": {"this_property": ["HSE06 single point with band energies (7 atoms, 4×4×4 k-mesh, bands at 3 k-points): 25 s on 16 vCPUs (Intel Xeon).", "r²SCAN+rVV10 single point with independent-particle optics (7 atoms, 72 k-points, 36-point k-mesh for the optics, 101 bands, k·p interpolation between the k-points): 52 s on 4 vCPUs (Intel Xeon).", "r²SCAN+rVV10 single point with independent-particle optics (7 atoms, 72 k-points, 1 k-point for the optics, 12 empty bands): 29 s on 4 vCPUs (Intel Xeon).", "Together these used 12 vCPU-minutes."]}}